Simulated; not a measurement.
{"formula": "Rb3AgCu2F9", "space_group": "P-3m1", "property": "relaxed structure and formation energy", "method": {"name": "r²SCAN", "program": "dft", "known_error": "On oxides and halides in our tests, it missed measured formation enthalpies by 0.07 eV per atom and volumes by 1% on average. Its competing phases and elements may have used any of our builds. Put on one zero, their energies agreed within 0.13 meV per atom in nine of ten, but about one magnetic run in fifty ended in another state."}, "notes": ["A learned potential took the relaxation's first steps, and DFT finished it. No distortion of lower symmetry was looked for, except any that an order of spins or orbitals brings, so the crystal may be unstable against one.", "The hull is built from a list of measured and predicted phases of these elements, in the same method. Most of those were relaxed by a learned potential and then loosely by DFT, which in a few left the potential's cell as it was.", "In our tests the cohesive energies of 22 transition metals missed by 0.4 eV per atom on average, and a compound carries its elements' errors in proportion.", "A label such as Rb1 counts that element's sites, in the structure's order.", "The formation energy is relative to bcc Rb, fcc Ag, fcc Cu and F₂ molecules.", "Our list of phases has no other structure of this formula, so none was compared.", "Its gap is called direct or indirect in the zone of the magnetic cell, which is twice as large as the crystal's primitive cell and folds its bands.", "r²SCAN can choose the wrong magnetic order, or give one to a crystal that really has none."], "caution": "Some of these results are doubtful; see the notes after them.", "structure": {"cell": {"a": 5.883, "c": 7.288}, "sites": [["Rb", "1a", 0, 0, 0], ["Rb", "2d", "1/3", "2/3", 0.3408], ["Ag", "1b", 0, 0, 0.5], ["Cu", "2d", "1/3", "2/3", 0.8475], ["F", "3e", 0.5, 0, 0], ["F", "6i", 0.1786, 0.8214, 0.6907]], "relaxed_in": "r²SCAN", "before_relaxation": {"source": "a calculated one from the Alexandria database", "space_group": "P-3m1", "cell": {"a": 5.972, "c": 7.351}, "sites": [["Rb", "1a", 0, 0, 0], ["Rb", "2d", "1/3", "2/3", 0.3367], ["Ag", "1b", 0, 0, 0.5], ["Cu", "2d", "1/3", "2/3", 0.8449], ["F", "3e", 0.5, 0, 0], ["F", "6i", 0.1767, 0.8233, 0.6847]]}}, "values": {"formation_energy_eV_per_atom": -2.278, "energy_above_hull_meV_per_atom": 18, "cohesive_energy_eV_per_atom": 3.67, "band_gap_eV": 0.06, "gap_is_direct": false, "least_direct_gap_eV": 0.12, "density_g_per_cm3": 5.03, "volume_Å3_per_atom": 14.57, "magnetic_order": "antiferromagnetic", "kind_of_order_is_decided_in_this_method": false, "net_moment_μB_per_formula_unit": 0.0, "dimensions_of_bonding": 3, "is_polar": false, "nearest_neighbours_Å": {"Cu–F": 1.95, "Ag–F": 2.29, "Rb–F": 2.9}, "neighbours": {"Rb1": "12 F (6 at 2.90 and 6 at 2.94 Å) [RbF₁₂ cuboctahedron]", "Rb2": "12 F (6 at 2.95, 3 at 3.00 and 3 at 3.01 Å) [RbF₁₂ cuboctahedron]", "Ag": "6 F at 2.29 Å [AgF₆ octahedron, angles 87 to 93°]", "Cu": "6 F (3 at 1.95 and 3 at 2.03 Å) [CuF₆ octahedron]", "F1": "2 Cu at 2.03 Å (180° apart) and 4 Rb (2 at 2.94 and 2 at 3.01 Å)", "F2": "1 Cu at 1.95 Å, 1 Ag at 2.29 Å (Cu–F–Ag 179°) and 4 Rb (1 at 2.90, 2 at 2.95 and 1 at 3.00 Å)"}, "shortest_distances_of_other_pairs_Å": {"Rb–Cu": 3.57, "Rb–Ag": 3.59}, "lowest_mixture_of_other_formulas": [{"formula": "Rb2AgCuF6", "space_group": "Fm-3m", "share_of_atoms": 0.667, "formation_energy_eV_per_atom": -2.253, "structure_is_from": "OQMD"}, {"formula": "RbCuF3", "space_group": "I4/mcm", "share_of_atoms": 0.333, "formation_energy_eV_per_atom": -2.38, "structure_is_from": "the Materials Project"}], "energy_above_that_mixture_meV_per_atom": 18}, "notes_on_the_results": {"notes": ["Through its 6 F, Ag shares corners with 6 Cu. Through its 6 F, Cu shares corners with 3 Ag and 3 Cu (Cu–F–Cu 180°). That count leaves out Rb.", "The magnetic order is undecided, since a last start reached a state below the one that is given, and no other orders were tried there.", "The magnetic order is in doubt, since the runs that ranked the orders may have filled the orbitals differently.", "Relaxed from bonds that are long and short in turn from ion to ion, which the starting structure's symmetry forbids, the crystal reaches a state with opposed spins that lies 33 meV per Cu below the state that is given, with a gap of about 0.3 eV. That shifts atoms by up to 0.23 Å, and the gain includes any tilts or other moves that come with it. So it would distort, and the values are the undistorted crystal's.", "In its magnetic order, a distortion strains the crystal by up to 1.1% and shifts atoms by up to 0.09 Å, which is averaged out in the structure that is given. Before that averaging, Cu has 6 F at 1.91 to 2.07 Å.", "Without a U, the gap in r²SCAN of a compound with moments on an open d shell can be several times too narrow."]}, "run_times": {"relaxation_and_ground_state": ["The learned potential PET-MAD, first guess at the structure, which DFT may not use (15 atoms): 13 s on 4 vCPUs (Intel Xeon).", "r²SCAN single point, 5 runs (15 atoms): from 11 s (144 k-points, light settings) to 23 s (144 k-points, spin-polarised, light settings) on 4 vCPUs (Intel Xeon), summing to 82 s.", "r²SCAN single point, 14 runs (spin-polarised): from 10 s (30 atoms, 72 k-points, light settings) to 64 s (30 atoms, 128 k-points) on 16 vCPUs, summing to 5.3 min.", "r²SCAN relaxation, 5 runs (spin-polarised): from 15 s (15 atoms, 240 k-points, 5 steps) to 2.2 min (30 atoms, 90 k-points, 9 steps) on 16 vCPUs (Intel Xeon), summing to 5.8 min.", "r²SCAN single point with band energies, 3 runs (30 atoms, 224 k-points, spin-polarised): from 59 s (bands at 11 k-points) to 93 s (bands at 183 k-points) on 16 vCPUs (Intel Xeon), summing to 3.8 min.", "Together these used 4.1 vCPU-hours."]}}